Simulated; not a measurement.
{"formula": "Ba2LaIrO6", "space_group": "Fm-3m", "property": "magnetic ordering temperature, exchange couplings and magnons", "method": {"name": "r²SCAN linear response, with a classical Monte Carlo", "program": "The DFT code and UppASD 6.0.2"}, "notes": ["These values belong to the calculated collinear order, which may well not be the real one, and another order would have others.", "The spins are turned slightly, with all the electrons free to relax, and the energy is mapped on E = −Σ J e·e over pairs of unit vectors, so a positive J favours parallel spins.", "The Curie–Weiss temperature is much rougher than an ordering temperature, and can have the wrong sign where couplings compete.", "A coupling's neighbours are the number of such pairs that an atom of its first site has, on average.", "The values leave out spin–orbit coupling.", "The remaining notes are on the crystal's structure and ground state.", "Without a U, r²SCAN can turn an insulating oxide or halide with moments into a metal.", "The magnetic orders were compared without spin–orbit coupling, which is strong on Ir, and can change which is lowest.", "r²SCAN can give a metal moments that are too large, or that the real one lacks, and can choose the wrong order."], "caution": "Some of these results are doubtful; see the notes after them.", "values": {"curie_temperature_K": 249, "mean_field_temperature_K": 324, "curie_weiss_temperature_K": 324, "model_keeps_the_order": true, "magnon_bandwidth_meV": 118, "spin_wave_stiffness_meV_Å2": 438, "exchange_stiffness_pJ_per_m": 2.2, "mean_spins_with_what_they_induce_μB": {"Ir": 2.0}, "chief_couplings": [{"pair": "Ir–Ir", "distance_Å": 6.07, "neighbours": 12, "J_meV": 7.68}, {"pair": "Ir–Ir", "distance_Å": 8.58, "neighbours": 6, "J_meV": -0.8}, {"pair": "Ir–Ir", "distance_Å": 10.51, "neighbours": 24, "J_meV": -0.15}]}, "structure": {"cell": {"a": 8.583}, "sites": [["Ba", "8c", 0.25, 0.25, 0.25], ["La", "4a", 0, 0, 0], ["Ir", "4b", 0.5, 0.5, 0.5], ["O", "24e", 0.2718, 0, 0]], "relaxed_in": "r²SCAN", "starting_structure": "a calculated one from the Materials Project"}, "ground_state": {"method": "r²SCAN", "program": "dft", "energy_above_hull_meV_per_atom": 0, "magnetic_order": "ferromagnetic"}, "notes_on_the_results": {"notes": ["An oxide or a halide without a gap is often a false metal, whose couplings can be far from the real crystal's.", "In this calculation it is a metal. The moment on O (0.13 μB) counts as induced, and not as a spin. Induced moments are by Hirshfeld's partitioning.", "All of one atom's couplings add up to: Ir +83.7 meV. The model fades them out between 12 and 24 Å, and each sum is of the faded ones, though the chief couplings are given whole.", "In the model this order is stable against every small turn, so no spiral, canting or other order lies lower.", "The magnons are from linear spin-wave theory without anisotropy. The higher magnons would be broadened by the electrons' spin flips.", "The response is on a k-mesh of 512 points, with a smearing of 0.1 eV.", "A metal's distant couplings converge slowly. In our test on 142 metals of up to 16 atoms, by the force theorem, a k-mesh 1.5 times as fine, with the couplings faded out by 36 Å, changed the mean-field temperature by a median 1%. It changed those stiffnesses and magnon speeds that we would give as values by a median 3%, and one in ten by over 14%, and it reversed the order's stability against small turns in 9 of the metals.", "The remaining notes are on the crystal's structure and ground state.", "The Ir ions lie on a symmetry axis and, by a rough count from the net moment, may have their d level partly filled. Uniform strains that split it led to no clearly lower state, but no run started from a Jahn–Teller distortion that alternates from ion to ion. So r²SCAN could have missed a gap that needs such a distortion, or an order of the orbitals or charges.", "Spin–orbit coupling takes the ground state's density of states at the Fermi level from 0.33 to 0.26 per eV per atom.", "By the formula's charges, its Ir has four 5d electrons, and in an octahedron spin–orbit coupling usually leaves such an ion with no moment (J = 0). So the real crystal may well have no moments on Ir, and no order of them. In our tests K₂OsBr₆ and Ba₂YIrO₆ kept their moments even with the coupling, though both are really non-magnetic (Warzanowski et al., doi:10.1103/PhysRevB.108.125120, 2023; and Hammerath et al., arXiv:1707.06027, 2017)."]}, "run_times": {"this_property": ["r²SCAN single point with exchange couplings (10 atoms, 8×8×8 k-mesh, spin-polarised): 6.4 min on 4 vCPUs (Intel Xeon).", "UppASD, classical Heisenberg Monte Carlo temperature scan with the model's ground state and spin waves (1 spin and 184 couplings per cell, supercells of some thousands of spins): 2.8 min on 2 vCPUs (AMD EPYC).", "Together these used 31 vCPU-minutes."]}}